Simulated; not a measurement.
{"series": "Ti(CH3CH(CH3)O)* + H* → Ti* + CH3CH(CH3)OH*, on the clean faces of conductors", "what_changes": "the face", "about": "These values are gathered from the members' own records, and the series may have further members that aren't given here. A pair of members is compared in the methods that have both. The methods disagree on it if two put it in opposite orders, each by more than any stated margin, and it's otherwise too close to tell if one is within that margin. Signs are counted likewise. A percentage is null where the mean size is within the margin. Agreement between methods doesn't show that they're right.", "quantities": [{"quantity": "the reaction's energy, in eV", "methods_and_checks": ["Plane-wave PAW DFT. rev-vdW-DF2 made the structures and vibrations, from starts that learned potentials proposed, and r²SCAN+rVV10, optB88-vdW and RPBE are single points on those structures. optB88-vdW is close kin to rev-vdW-DF2, so their agreement shows little, and RPBE has no dispersion, so it binds large fragments too weakly. A star marks what is adsorbed. Each fragment is alone in its cell on a clean face, where a film that grows is crowded and rough. Energies are electronic, with no zero-point energy unless they say so. Against 9 binding energies of H, O and small molecules on Ru, Rh and Ir, derived from measurements, the mean absolute error was 0.33 eV (29% of the mean size) in rev-vdW-DF2, 0.49 (43%) in r²SCAN+rVV10, 0.33 (29%) in optB88-vdW and 0.29 (25%) in RPBE. In rev-vdW-DF2, all of them were too strong. RPBE's error is mostly that of NH₃ and two alkanes, which it binds too weakly or not at all. In rev-vdW-DF2, 7 differences between them of over 0.2 eV (0.61 on average) were 25% off, and 100% had the right sign. So rev-vdW-DF2 missed our pass mark (0.2 eV and 25%, with differences under 50% off and 85% right in sign). Trends between faces are barely tested. No measured case had a halogen, a precursor or a large ligand, or was on Mo or a compound. In all 26 whole reactions that were checked against tabulated enthalpies (of metal halides, carbonyls and RuO₄), all four methods put the way from the gaseous precursor to the film too far uphill, by a mean 1.6 to 1.9 eV a molecule (47% to 57% of the mean size). Their spread doesn't show this error, and how it's shared among the steps is unknown."], "members": [{"member": "Al₃Ti(110)", "rev-vdW-DF2": 1.53, "r²SCAN+rVV10": 1.58, "optB88-vdW": 1.56, "RPBE": 1.57}, {"member": "C49-TiSi₂(021)", "rev-vdW-DF2": 1.91, "r²SCAN+rVV10": 2.0, "optB88-vdW": 1.97, "RPBE": 1.88}, {"member": "C54-TiSi₂(111)", "rev-vdW-DF2": 1.78, "r²SCAN+rVV10": 1.79, "optB88-vdW": 1.83, "RPBE": 1.79}, {"member": "C54-TiSi₂(131)", "rev-vdW-DF2": 1.33, "r²SCAN+rVV10": 1.33, "optB88-vdW": 1.36, "RPBE": 1.12}, {"member": "TiN(100)", "rev-vdW-DF2": 1.39, "r²SCAN+rVV10": 1.91, "optB88-vdW": 1.54, "RPBE": 1.41}, {"member": "Ti₅Si₃(0001)", "note": "Ti(CH3CH(CH3)O)* has no spin in r²SCAN+rVV10, which would make the slab a stronger magnet. Its energy includes rev-vdW-DF2's change with spin less the clean slab's, of -0.05 eV. Ti(CH3CH(CH3)O)* had the program's warning on its electronic state: unconfirmed state. H* has no spin in r²SCAN+rVV10, which would make the slab a stronger magnet. Its energy includes rev-vdW-DF2's change with spin less the clean slab's, of -0.03 eV. H* had the program's warning on its electronic state: changed order, unconfirmed state. Ti* has no spin in r²SCAN+rVV10, which would make the slab a stronger magnet. Its energy includes rev-vdW-DF2's change with spin less the clean slab's, of -0.09 eV. CH3CH(CH3)OH* has no spin in r²SCAN+rVV10, which would make the slab a stronger magnet. Its energy includes rev-vdW-DF2's change with spin less the clean slab's, of -0.01 eV. CH3CH(CH3)OH* had the program's warning on its electronic state: unconfirmed state.", "rev-vdW-DF2": 2.49, "r²SCAN+rVV10": 2.64, "optB88-vdW": 2.51, "RPBE": 2.19}, {"member": "γ-TiAl(110)", "note": "Ti(CH3CH(CH3)O)* has a moment, but r²SCAN+rVV10 would make the whole slab a magnet. So that method ran without spin, and its energy includes rev-vdW-DF2's change with spin, of -0.02 eV. Ti* has a moment, but r²SCAN+rVV10 would make the whole slab a magnet. So that method ran without spin, and its energy includes rev-vdW-DF2's change with spin, of -0.03 eV.", "rev-vdW-DF2": 1.87, "r²SCAN+rVV10": 1.98, "optB88-vdW": 1.92, "RPBE": 1.61}], "agreement": {"margin": 0.05, "all methods but RPBE": {"on_each_member's_sign": {"agree": 7, "disagree": 0}, "on_each_pair's_order": {"agree": 18, "disagree": 2, "too_close_to_tell": 1}}, "all methods": {"on_each_member's_sign": {"agree": 7, "disagree": 0}, "on_each_pair's_order": {"agree": 16, "disagree": 3, "too_close_to_tell": 2}}, "r²SCAN+rVV10 against rev-vdW-DF2": {"on_each_member's_sign": {"agree": 7, "disagree": 0}, "on_each_pair's_order": {"agree": 18, "disagree": 2, "too_close_to_tell": 1}, "mean_difference": 0.133, "mean_absolute_difference_as_percent_of_the_mean_size": 7.6, "mean_absolute_difference_in_changes_between_members_as_percent_of_their_mean_size": 39.1}, "optB88-vdW against rev-vdW-DF2": {"on_each_member's_sign": {"agree": 7, "disagree": 0}, "on_each_pair's_order": {"agree": 19, "disagree": 0, "too_close_to_tell": 2}, "mean_difference": 0.0557, "mean_absolute_difference_as_percent_of_the_mean_size": 3.2, "mean_absolute_difference_in_changes_between_members_as_percent_of_their_mean_size": 9.7}, "RPBE against rev-vdW-DF2": {"on_each_member's_sign": {"agree": 7, "disagree": 0}, "on_each_pair's_order": {"agree": 18, "disagree": 1, "too_close_to_tell": 2}, "mean_difference": -0.104, "mean_absolute_difference_as_percent_of_the_mean_size": 7.1, "mean_absolute_difference_in_changes_between_members_as_percent_of_their_mean_size": 37.0}}}, {"quantity": "the barrier, as the rise from the reactants to the highest of them, the top and the products, in eV", "methods_and_checks": ["Plane-wave PAW DFT. rev-vdW-DF2 made the structures and vibrations, from starts that learned potentials proposed, and r²SCAN+rVV10, optB88-vdW and RPBE are single points on those structures. optB88-vdW is close kin to rev-vdW-DF2, so their agreement shows little, and RPBE has no dispersion, so it binds large fragments too weakly. A star marks what is adsorbed. Each fragment is alone in its cell on a clean face, where a film that grows is crowded and rough. Energies are electronic, with no zero-point energy unless they say so. Against 15 barriers of small molecules on Ru, Rh, Ir and NiAl, derived from measurements (three are those of functionals that match molecular beams, one of them RPBE), the mean absolute error was 0.41 eV (46% of the mean size) in rev-vdW-DF2, 0.50 (55%) in r²SCAN+rVV10, 0.35 (39%) in optB88-vdW and 0.16 (18%) in RPBE. On average rev-vdW-DF2 put the 7 from the gas 0.56 eV (77%) too low, the 5 splittings on the surface 0.29 eV (31%) too low and the 3 recombinations 0.28 eV (22%) too high. In rev-vdW-DF2, 29 differences between them of over 0.2 eV (0.87 on average) were 58% off, and 86% had the right sign. So rev-vdW-DF2 missed our pass mark (0.2 eV and 25%, with differences under 50% off and 85% right in sign). RPBE met it. Trends between faces are barely tested. No measured case had a halogen, a precursor or a large ligand, or was on Mo or a silicide. In all 26 whole reactions that were checked against tabulated enthalpies (of metal halides, carbonyls and RuO₄), all four methods put the way from the gaseous precursor to the film too far uphill, by a mean 1.6 to 1.9 eV a molecule (47% to 57% of the mean size). Their spread doesn't show this error, and how it's shared among the steps is unknown."], "members": [{"member": "Al₃Ti(110)", "note": "On the lowest proposed path DFT couldn't converge this step's saddle, so the barrier is only an estimate, which may be too high or too low.", "r²SCAN+rVV10": 2.32, "optB88-vdW": 2.23, "RPBE": 2.3}, {"member": "C49-TiSi₂(021)", "note": "On the lowest proposed path DFT couldn't converge this step's saddle, so the barrier is only an estimate, which may be too high or too low. ", "rev-vdW-DF2": 2.21, "r²SCAN+rVV10": 2.34, "optB88-vdW": 2.24, "RPBE": 2.22}, {"member": "C54-TiSi₂(111)", "rev-vdW-DF2": 1.87, "r²SCAN+rVV10": 1.88, "optB88-vdW": 1.91, "RPBE": 1.79}, {"member": "C54-TiSi₂(131)", "rev-vdW-DF2": 2.34, "r²SCAN+rVV10": 2.4, "optB88-vdW": 2.36, "RPBE": 1.93}, {"member": "TiN(100)", "rev-vdW-DF2": 1.39, "r²SCAN+rVV10": 1.91, "optB88-vdW": 1.54, "RPBE": 1.41}, {"member": "Ti₅Si₃(0001)", "note": "Ti(CH3CH(CH3)O)* has no spin in r²SCAN+rVV10, which would make the slab a stronger magnet. Its energy includes rev-vdW-DF2's change with spin less the clean slab's, of -0.05 eV. Ti(CH3CH(CH3)O)* had the program's warning on its electronic state: unconfirmed state. H* has no spin in r²SCAN+rVV10, which would make the slab a stronger magnet. Its energy includes rev-vdW-DF2's change with spin less the clean slab's, of -0.03 eV. H* had the program's warning on its electronic state: changed order, unconfirmed state. Ti* has no spin in r²SCAN+rVV10, which would make the slab a stronger magnet. Its energy includes rev-vdW-DF2's change with spin less the clean slab's, of -0.09 eV. CH3CH(CH3)OH* has no spin in r²SCAN+rVV10, which would make the slab a stronger magnet. Its energy includes rev-vdW-DF2's change with spin less the clean slab's, of -0.01 eV. CH3CH(CH3)OH* had the program's warning on its electronic state: unconfirmed state. The top has no spin in r²SCAN+rVV10, which would make the slab a stronger magnet. Its energy includes rev-vdW-DF2's change with spin less the clean slab's, of -0.05 eV. The top had the program's warning on its electronic state: unconfirmed state. ", "rev-vdW-DF2": 2.53, "r²SCAN+rVV10": 2.67, "optB88-vdW": 2.59, "RPBE": 2.46}, {"member": "γ-TiAl(110)", "note": "Ti(CH3CH(CH3)O)* has a moment, but r²SCAN+rVV10 would make the whole slab a magnet. So that method ran without spin, and its energy includes rev-vdW-DF2's change with spin, of -0.02 eV. Ti* has a moment, but r²SCAN+rVV10 would make the whole slab a magnet. So that method ran without spin, and its energy includes rev-vdW-DF2's change with spin, of -0.03 eV. The top has a moment, but r²SCAN+rVV10 would make the whole slab a magnet. So that method ran without spin, and its energy includes rev-vdW-DF2's change with spin, of -0.04 eV. ", "rev-vdW-DF2": 2.24, "r²SCAN+rVV10": 2.44, "optB88-vdW": 2.28, "RPBE": 1.88}]}]}